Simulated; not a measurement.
{"subject": "A step of wet etching: the Ge–O bond of GeCl₂(OH)–OGeH₃, attacked in water by F⁻, with 3 further water molecules", "context": "The cluster is a free molecule that stands for one site of GeO₂, with no lattice to hold it. The etchant is met in ammonium fluoride and buffered HF. Clusters and etchants are crossed systematically, so this needn't be a workable etch, and one step's rate isn't a film's etch rate.", "cluster_smiles": "[OH][Ge:1]([Cl])([Cl])[O:2][GeH3]", "etchant_smiles": "[F-:3]", "numbered_atoms": "1 is the centre, 2 leaves it, and 3 or an atom like it attacks. Protons on N, O, S and halogens are free to move, so the names are of the starting forms.", "total_charge": -1, "method": {"search": "A learned potential (OrbMol-v2), with a correction for the solvent that we fitted to DFT, searched at random for the complexes, intermediates and saddles, with protons passing directly or by way of the other molecules. It kept only paths on which the named etchant breaks the named bond, though a water may bind the centre too, and which leave the cluster's other bonds whole. So an attack by another of the molecules, on another bond or on a capping group may be faster. Most of that search ran on a quicker network that we taught to copy the potential, which then refined the lowest. All structures are closed shells, so no path by way of radicals, or of the solid's own electrons and holes, was searched.", "structures_and_vibrations": "B3LYP-D4 in PySCF, in a C-PCM continuum of water with SMD's radii (but at least 2 Å for metals), then converged the lowest candidates, followed each saddle downhill to both its ends by relaxations in short steps, and gave the vibrations, by differences of its forces. Its basis is def2-SVP on H to F, and def2-TZVP on heavier atoms without the main groups' f functions, with diffuse functions on N, chalcogens and halogens. Every structure, vibration and energy here is from DFT or beyond. ", "energies": "Final energies are single points by PySCF, in the def2-TZVPD basis with density fitting, in SMD's continuum of water at 25 °C, with SMD18's radii for Br and I and at least 2 Å for each metal. Elements past Kr have def2's scalar-relativistic core potentials, and there is no other relativity, no spin–orbit coupling and no counterpoise correction. The second continuum is C-PCM, with 1.2 times the van der Waals radii (1.32 Å for H, and at least 2.4 Å for metals) and no surface tensions. The values in a vacuum are on the same structures. There most ions with two or more negative charges don't bind their last electrons, which only the basis holds in. CCSD(T) is a composite estimate of its basis limit in a vacuum, with ωB97M-V's solvation energy added: Hartree–Fock in quadruple zeta, MP2's correlation extrapolated from triple and quadruple zeta (both by PySCF), and Psi4's DLPNO-CCSD(T) less its local MP2 in triple zeta, with its normal cut-offs, but for a tight one on pairs and looser ones on triples. The bases are jun-cc-pV(n+d)Z for H, B to F and Al to Cl, cc-pwCVnZ for the d block, and aug-cc-pwCVnZ less its highest diffuse shell for the heavier p block, with core potentials from Cu on. The d block's outer cores and the heavier p block's d shells are correlated, and other cores are frozen. On 14 small reactions of ours, the local approximation was 0.014 eV (0.6% of their mean size) from canonical CCSD(T) on average, and at most 0.04 eV (3%), and bound every complex a little too weakly.", "charges_and_bond_orders": "Charges, Wiberg's bond orders (both in intrinsic atomic orbitals) and frontier levels are ωB97M-V's in SMD. Atoms are numbered by their lines in that point's own structure, and angles are in degrees.", "free_energies": "A free energy adds to each method's energy the zero-point and thermal terms of a rigid rotor and harmonic oscillator, with Grimme's free-rotor entropy for soft modes, at 1 mol/L. Each state is the lowest arrangement that was found for it, with no symmetry number or entropy of conformers, so values are for one bond. Changes of conformer and of hydrogen bonds, the moves of protons away from an intermediate's centre or within the reactants' and products' complexes, and a metal's uptake of water are all taken to be fast.", "barriers_and_rates": "The barrier is the largest rise in free energy along the path, from the separate reactants, their complex, or any intermediate that is reached before that rise's top. B3LYP-D4, with estimated thermal terms, judges which minima off the path are so reached. But where such a minimum seemed deep enough to raise the barrier, and its way in lay within about 30 kJ/mol of that top, ωB97M-V at 25 °C settles it for all methods. Every method's barrier is along the path that is lowest by ωB97M-V, which needn't be its own lowest. Rates are Eyring's, with no tunnelling or recrossing. The continuum is that of pure water at 25 °C at every temperature, which is a rough stand-in for a hot or concentrated bath, and its own entropy is counted in the energy. Bringing molecules together costs a gas's entropy here, so a barrier from the separate reactants probably grows too fast with temperature, by roughly 15 kJ/mol in 100 K, and these rates give no reliable activation energy."}, "known_errors": "These calculations missed their check against measurements, in every method. On 31 measured rates of molecules in water, ωB97M-V's barriers are 13 kJ/mol (17%) off on average, which is over a hundredfold in rate. It orders 49 of 53 clearly different pairs of molecules' rates rightly, but its differences are about as far off as the measured ones are large. Against 19 etch rates of Si, Ge and their compounds, each taken as one site's barrier, it's 27 kJ/mol (30%) off, and orders only 16 of 21 clear pairs rightly, so it doesn't predict selectivities. Its 22 activation energies are 30 kJ/mol (51%) too low on average. No molecule tested an oxidation, fluoride's attack on Si, or any bond of Si or Ge but Si–O, and nothing tested HfO₂, ZrO₂, a low-k film or any III–V compound but AlN. In our own tests, three new searches in place of the one, with an earlier and less thorough way of following them up, moved 102 barriers by 4 kJ/mol (6%) on average, 13 of them by over 10, and by at most 26. Converging and vibrating the structures again in a triple-zeta basis on every atom moved 21 smaller cases' barriers by 1.2 kJ/mol (1.4%) on average, and by at most 4. The forces leave out the grid's response. Adding it, on a finer grid, moved 34 structures' free energies by 0.3 kJ/mol on average (0.4% of a typical barrier), and by at most 3.", "separate_reactants": {"about": "The zero of every level is the cluster alone at 1 mol/L, and the etchant together with its waters at 1 mol/L, each in the continuum.", "cluster": {"centre": "Ge2", "centre's_charge": 1.45, "centre's_neighbours": [{"atoms": "Ge2–O5", "group": "O(Ge), which leaves", "length_ang": 1.736, "bond_order": 0.85, "charge": -0.92, "hydrogen_bonds_accepted": 0}, {"atoms": "Ge2–O1", "group": "OH", "length_ang": 1.766, "bond_order": 0.8, "charge": -0.84, "hydrogen_bonds_accepted": 0, "angle_from_the_leaving_atom": 105}, {"atoms": "Ge2–Cl3", "group": "Cl", "length_ang": 2.168, "bond_order": 0.84, "charge": -0.33, "hydrogen_bonds_accepted": 0, "angle_from_the_leaving_atom": 112}, {"atoms": "Ge2–Cl4", "group": "Cl", "length_ang": 2.168, "bond_order": 0.84, "charge": -0.33, "hydrogen_bonds_accepted": 0, "angle_from_the_leaving_atom": 112}], "highest_filled_eV": -11.088, "lowest_empty_eV": 0.203, "imaginary_modes_counted_as_real_per_cm": ["27i"]}, "etchant_with_its_waters": {"molecules": "F⁻ + 3 H₂O", "highest_filled_eV": -11.043, "imaginary_modes_counted_as_real_per_cm": ["44i"]}}, "mechanism": "associative: the centre takes a new group, and the bond breaks afterwards", "lowest_path_found": [{"point": "the reactants' complex", "molecules": "Ge₂H₄O₂Cl₂ + F⁻ + 3 H₂O", "free_energy_at_25_C_kJ_per_mol": {"ωB97M-V": 18.4, "PBE0-D3(BJ)": 16.4, "r²SCAN-D4": 11.8, "LC-ωPBE-D3(BJ)": 21.9, "ωB97M-V in C-PCM": 18.1}, "energy_without_thermal_terms_by_ωB97M-V_kJ_per_mol": -51.6, "centre": "Ge2", "centre's_charge": 1.43, "centre's_neighbours": [{"atoms": "Ge2–O5", "group": "O(Ge), which leaves", "length_ang": 1.759, "bond_order": 0.78, "charge": -0.9, "hydrogen_bonds_accepted": 2}, {"atoms": "Ge2–O1", "group": "OH", "length_ang": 1.741, "bond_order": 0.88, "charge": -0.88, "hydrogen_bonds_accepted": 0, "angle_from_the_leaving_atom": 113}, {"atoms": "Ge2–Cl3", "group": "Cl", "length_ang": 2.174, "bond_order": 0.83, "charge": -0.34, "hydrogen_bonds_accepted": 0, "angle_from_the_leaving_atom": 108}, {"atoms": "Ge2–Cl4", "group": "Cl", "length_ang": 2.165, "bond_order": 0.86, "charge": -0.33, "hydrogen_bonds_accepted": 0, "angle_from_the_leaving_atom": 110}]}, {"point": "saddle 1", "what": "Between the two ends of its descents, Ge2–F7 forms.", "unstable_mode_per_cm": "103i", "that_mode_mostly_changes": ["Ge2–F7"], "free_energy_at_25_C_kJ_per_mol": {"ωB97M-V": 25.4, "PBE0-D3(BJ)": 31.7, "r²SCAN-D4": 23.4, "LC-ωPBE-D3(BJ)": 32.6, "ωB97M-V in C-PCM": 21.9}, "energy_without_thermal_terms_by_ωB97M-V_kJ_per_mol": -46.3, "centre": "Ge2", "centre's_charge": 1.43, "centre's_neighbours": [{"atoms": "Ge2–O5", "group": "O(Ge), which leaves", "length_ang": 1.753, "bond_order": 0.81, "charge": -0.91, "hydrogen_bonds_accepted": 1}, {"atoms": "Ge2–O1", "group": "OH", "length_ang": 1.77, "bond_order": 0.8, "charge": -0.86, "hydrogen_bonds_accepted": 0, "angle_from_the_leaving_atom": 119}, {"atoms": "Ge2–Cl3", "group": "Cl", "length_ang": 2.186, "bond_order": 0.82, "charge": -0.36, "hydrogen_bonds_accepted": 0, "angle_from_the_leaving_atom": 103}, {"atoms": "Ge2–Cl4", "group": "Cl", "length_ang": 2.17, "bond_order": 0.84, "charge": -0.33, "hydrogen_bonds_accepted": 0, "angle_from_the_leaving_atom": 113}, {"atoms": "Ge2–F7", "group": "F", "length_ang": 2.629, "bond_order": 0.09, "charge": -0.68, "hydrogen_bonds_accepted": 3, "angle_from_the_leaving_atom": 80}], "other_imaginary_modes_counted_as_real_per_cm": ["23i"]}, {"point": "intermediate 1", "what": "an adduct", "molecules": "Ge₂H₄O₂Cl₂F⁻ + 3 H₂O", "free_energy_at_25_C_kJ_per_mol": {"ωB97M-V": -8.3, "PBE0-D3(BJ)": -0.8, "r²SCAN-D4": -12.3, "LC-ωPBE-D3(BJ)": 4.7, "ωB97M-V in C-PCM": -21.0}, "energy_without_thermal_terms_by_ωB97M-V_kJ_per_mol": -87.7, "centre": "Ge2", "centre's_charge": 1.47, "centre's_neighbours": [{"atoms": "Ge2–O5", "group": "O(Ge), which leaves", "length_ang": 1.784, "bond_order": 0.74, "charge": -0.91, "hydrogen_bonds_accepted": 1}, {"atoms": "Ge2–O1", "group": "OH", "length_ang": 1.807, "bond_order": 0.72, "charge": -0.83, "hydrogen_bonds_accepted": 1, "angle_from_the_leaving_atom": 123}, {"atoms": "Ge2–Cl3", "group": "Cl", "length_ang": 2.351, "bond_order": 0.6, "charge": -0.51, "hydrogen_bonds_accepted": 0, "angle_from_the_leaving_atom": 91}, {"atoms": "Ge2–Cl4", "group": "Cl", "length_ang": 2.206, "bond_order": 0.8, "charge": -0.37, "hydrogen_bonds_accepted": 0, "angle_from_the_leaving_atom": 118}, {"atoms": "Ge2–F7", "group": "F", "length_ang": 1.87, "bond_order": 0.46, "charge": -0.61, "hydrogen_bonds_accepted": 1, "angle_from_the_leaving_atom": 91}]}, {"point": "saddle 2", "what": "Between the two ends of its descents, Ge2–O10 forms.", "unstable_mode_per_cm": "73i", "that_mode_mostly_changes": ["Ge2–O10"], "free_energy_at_25_C_kJ_per_mol": {"ωB97M-V": 8.4, "PBE0-D3(BJ)": 21.8, "r²SCAN-D4": 5.0, "LC-ωPBE-D3(BJ)": 24.5, "ωB97M-V in C-PCM": -9.5}, "energy_without_thermal_terms_by_ωB97M-V_kJ_per_mol": -68.6, "centre": "Ge2", "centre's_charge": 1.47, "centre's_neighbours": [{"atoms": "Ge2–O5", "group": "O(Ge), which leaves", "length_ang": 1.804, "bond_order": 0.71, "charge": -0.9, "hydrogen_bonds_accepted": 1}, {"atoms": "Ge2–O1", "group": "OH", "length_ang": 1.816, "bond_order": 0.71, "charge": -0.87, "hydrogen_bonds_accepted": 0, "angle_from_the_leaving_atom": 151}, {"atoms": "Ge2–Cl3", "group": "Cl", "length_ang": 2.358, "bond_order": 0.59, "charge": -0.51, "hydrogen_bonds_accepted": 0, "angle_from_the_leaving_atom": 89}, {"atoms": "Ge2–Cl4", "group": "Cl", "length_ang": 2.235, "bond_order": 0.73, "charge": -0.43, "hydrogen_bonds_accepted": 0, "angle_from_the_leaving_atom": 104}, {"atoms": "Ge2–F7", "group": "F", "length_ang": 1.843, "bond_order": 0.49, "charge": -0.62, "hydrogen_bonds_accepted": 0, "angle_from_the_leaving_atom": 90}, {"atoms": "Ge2–O10", "group": "OH₂", "length_ang": 2.773, "bond_order": 0.09, "charge": -0.79, "hydrogen_bonds_accepted": 0, "angle_from_the_leaving_atom": 76}]}, {"point": "intermediate 2", "what": "an adduct", "molecules": "Ge₂H₆O₃Cl₂F⁻ + 2 H₂O", "free_energy_at_25_C_kJ_per_mol": {"ωB97M-V": 2.1, "PBE0-D3(BJ)": 15.4, "r²SCAN-D4": -4.7, "LC-ωPBE-D3(BJ)": 18.3, "ωB97M-V in C-PCM": -19.4}, "energy_without_thermal_terms_by_ωB97M-V_kJ_per_mol": -80.9, "centre": "Ge2", "centre's_charge": 1.48, "centre's_neighbours": [{"atoms": "Ge2–O5", "group": "O(Ge), which leaves", "length_ang": 1.835, "bond_order": 0.65, "charge": -0.91, "hydrogen_bonds_accepted": 1}, {"atoms": "Ge2–O1", "group": "OH₂", "length_ang": 2.107, "bond_order": 0.33, "charge": -0.7, "hydrogen_bonds_accepted": 0, "angle_from_the_leaving_atom": 85}, {"atoms": "Ge2–Cl3", "group": "Cl", "length_ang": 2.317, "bond_order": 0.64, "charge": -0.5, "hydrogen_bonds_accepted": 0, "angle_from_the_leaving_atom": 95}, {"atoms": "Ge2–Cl4", "group": "Cl", "length_ang": 2.367, "bond_order": 0.58, "charge": -0.53, "hydrogen_bonds_accepted": 0, "angle_from_the_leaving_atom": 90}, {"atoms": "Ge2–F7", "group": "F", "length_ang": 1.845, "bond_order": 0.48, "charge": -0.63, "hydrogen_bonds_accepted": 0, "angle_from_the_leaving_atom": 91}, {"atoms": "Ge2–O10", "group": "OH", "length_ang": 1.845, "bond_order": 0.66, "charge": -0.9, "hydrogen_bonds_accepted": 0, "angle_from_the_leaving_atom": 170}]}, {"point": "saddle 3", "what": "Between the two ends of its descents, H11 moves from O1 to O9, H15 moves from O8 to O5 and H20 moves from O9 to O8.", "unstable_mode_per_cm": "652i", "that_mode_mostly_changes": ["O8–H20", "O9–H20"], "free_energy_at_25_C_kJ_per_mol": {"ωB97M-V": 31.6, "PBE0-D3(BJ)": 36.7, "r²SCAN-D4": 11.5, "LC-ωPBE-D3(BJ)": 43.9, "ωB97M-V in C-PCM": 13.2}, "energy_without_thermal_terms_by_ωB97M-V_kJ_per_mol": -43.2, "centre": "Ge2", "centre's_charge": 1.49, "centre's_neighbours": [{"atoms": "Ge2–O5", "group": "O(Ge), which leaves", "length_ang": 1.863, "bond_order": 0.58, "charge": -0.91, "hydrogen_bonds_accepted": 1}, {"atoms": "Ge2–O1", "group": "OH", "length_ang": 1.895, "bond_order": 0.57, "charge": -0.82, "hydrogen_bonds_accepted": 1, "angle_from_the_leaving_atom": 92}, {"atoms": "Ge2–Cl3", "group": "Cl", "length_ang": 2.452, "bond_order": 0.51, "charge": -0.58, "hydrogen_bonds_accepted": 0, "angle_from_the_leaving_atom": 178}, {"atoms": "Ge2–Cl4", "group": "Cl", "length_ang": 2.399, "bond_order": 0.55, "charge": -0.56, "hydrogen_bonds_accepted": 0, "angle_from_the_leaving_atom": 91}, {"atoms": "Ge2–F7", "group": "F", "length_ang": 1.863, "bond_order": 0.47, "charge": -0.64, "hydrogen_bonds_accepted": 0, "angle_from_the_leaving_atom": 90}, {"atoms": "Ge2–O10", "group": "OH", "length_ang": 1.853, "bond_order": 0.65, "charge": -0.91, "hydrogen_bonds_accepted": 0, "angle_from_the_leaving_atom": 93}], "other_changing_bonds": [{"atoms": "O1–H11", "length_ang": 1.49, "bond_order": 0.21}, {"atoms": "O5–H15", "length_ang": 1.483, "bond_order": 0.21}, {"atoms": "O8–H15", "length_ang": 1.042, "bond_order": 0.63}, {"atoms": "O8–H20", "length_ang": 1.219, "bond_order": 0.41}, {"atoms": "O9–H11", "length_ang": 1.042, "bond_order": 0.63}, {"atoms": "O9–H20", "length_ang": 1.199, "bond_order": 0.43}]}, {"point": "intermediate 3", "what": "an adduct", "molecules": "Ge₂H₆O₃Cl₂F⁻ + 2 H₂O", "free_energy_at_25_C_kJ_per_mol": {"ωB97M-V": -0.1, "PBE0-D3(BJ)": 13.3, "r²SCAN-D4": -5.1, "LC-ωPBE-D3(BJ)": 16.3, "ωB97M-V in C-PCM": -23.7}, "energy_without_thermal_terms_by_ωB97M-V_kJ_per_mol": -78.8, "centre": "Ge2", "centre's_charge": 1.49, "centre's_neighbours": [{"atoms": "Ge2–O5", "group": "OH(Ge), which leaves", "length_ang": 2.017, "bond_order": 0.39, "charge": -0.78, "hydrogen_bonds_accepted": 0}, {"atoms": "Ge2–O1", "group": "OH", "length_ang": 1.846, "bond_order": 0.65, "charge": -0.88, "hydrogen_bonds_accepted": 0, "angle_from_the_leaving_atom": 86}, {"atoms": "Ge2–Cl3", "group": "Cl", "length_ang": 2.345, "bond_order": 0.61, "charge": -0.52, "hydrogen_bonds_accepted": 0, "angle_from_the_leaving_atom": 179}, {"atoms": "Ge2–Cl4", "group": "Cl", "length_ang": 2.395, "bond_order": 0.55, "charge": -0.55, "hydrogen_bonds_accepted": 0, "angle_from_the_leaving_atom": 88}, {"atoms": "Ge2–F7", "group": "F", "length_ang": 1.831, "bond_order": 0.5, "charge": -0.64, "hydrogen_bonds_accepted": 0, "angle_from_the_leaving_atom": 88}, {"atoms": "Ge2–O10", "group": "OH", "length_ang": 1.854, "bond_order": 0.63, "charge": -0.84, "hydrogen_bonds_accepted": 1, "angle_from_the_leaving_atom": 88}]}, {"point": "saddle 4", "what": "Between the two ends of its descents, Ge2–O5 breaks.", "unstable_mode_per_cm": "62i", "that_mode_mostly_changes": ["Ge2–O5"], "free_energy_at_25_C_kJ_per_mol": {"ωB97M-V": 14.0, "PBE0-D3(BJ)": 25.3, "r²SCAN-D4": 8.7, "LC-ωPBE-D3(BJ)": 29.9, "ωB97M-V in C-PCM": 0.5}, "energy_without_thermal_terms_by_ωB97M-V_kJ_per_mol": -66.1, "centre": "Ge2", "centre's_charge": 1.48, "centre's_neighbours": [{"atoms": "Ge2–O5", "group": "OH(Ge), which leaves", "length_ang": 2.786, "bond_order": 0.09, "charge": -0.86, "hydrogen_bonds_accepted": 0}, {"atoms": "Ge2–O1", "group": "OH", "length_ang": 1.81, "bond_order": 0.72, "charge": -0.86, "hydrogen_bonds_accepted": 0, "angle_from_the_leaving_atom": 75}, {"atoms": "Ge2–Cl3", "group": "Cl", "length_ang": 2.226, "bond_order": 0.75, "charge": -0.42, "hydrogen_bonds_accepted": 0, "angle_from_the_leaving_atom": 179}, {"atoms": "Ge2–Cl4", "group": "Cl", "length_ang": 2.361, "bond_order": 0.59, "charge": -0.51, "hydrogen_bonds_accepted": 0, "angle_from_the_leaving_atom": 83}, {"atoms": "Ge2–F7", "group": "F", "length_ang": 1.842, "bond_order": 0.49, "charge": -0.61, "hydrogen_bonds_accepted": 1, "angle_from_the_leaving_atom": 85}, {"atoms": "Ge2–O10", "group": "OH", "length_ang": 1.821, "bond_order": 0.69, "charge": -0.82, "hydrogen_bonds_accepted": 1, "angle_from_the_leaving_atom": 77}]}, {"point": "the products' complex", "molecules": "GeH₂O₂Cl₂F⁻ + GeH₄O + 2 H₂O", "free_energy_at_25_C_kJ_per_mol": {"ωB97M-V": -3.7, "PBE0-D3(BJ)": 1.9, "r²SCAN-D4": -10.7, "LC-ωPBE-D3(BJ)": 9.1, "ωB97M-V in C-PCM": -17.4}, "energy_without_thermal_terms_by_ωB97M-V_kJ_per_mol": -84.2, "centre": "Ge2", "centre's_charge": 1.48, "centre's_neighbours": [{"atoms": "Ge2–O5", "group": "OH(Ge), which leaves", "length_ang": 3.811, "bond_order": 0, "charge": -0.87, "hydrogen_bonds_accepted": 1}, {"atoms": "Ge2–O1", "group": "OH", "length_ang": 1.812, "bond_order": 0.7, "charge": -0.83, "hydrogen_bonds_accepted": 1}, {"atoms": "Ge2–Cl3", "group": "Cl", "length_ang": 2.348, "bond_order": 0.6, "charge": -0.52, "hydrogen_bonds_accepted": 0}, {"atoms": "Ge2–Cl4", "group": "Cl", "length_ang": 2.213, "bond_order": 0.79, "charge": -0.38, "hydrogen_bonds_accepted": 0}, {"atoms": "Ge2–F7", "group": "F", "length_ang": 1.867, "bond_order": 0.46, "charge": -0.62, "hydrogen_bonds_accepted": 1}, {"atoms": "Ge2–O10", "group": "OH", "length_ang": 1.781, "bond_order": 0.78, "charge": -0.88, "hydrogen_bonds_accepted": 0}]}], "barrier": {"at_25_C_kJ_per_mol": {"ωB97M-V": 39.9, "PBE0-D3(BJ)": 37.5, "r²SCAN-D4": 25.2, "LC-ωPBE-D3(BJ)": 43.9, "ωB97M-V in C-PCM": 41.1}, "range_over_the_methods_kJ_per_mol": 18.7, "that_range_as_percent_of_ωB97M-V's_barrier": 47, "by_ωB97M-V_it_runs": "from intermediate 1 to saddle 3", "its_parts_by_ωB97M-V_kJ_per_mol": {"energy_in_a_vacuum": 116.2, "the_continuum": -71.8, "zero_point_energy": -10.6, "thermal_enthalpy": -5.6, "minus_T_times_entropy": 11.7}, "the_same_rise_by_the_structures'_B3LYP-D4_kJ_per_mol": 40.4}, "rates": [{"celsius": 25, "barrier_by_ωB97M-V_kJ_per_mol": 39.9, "log10_of_the_rate_per_second_with_1_mol_per_L_of_etchant": {"ωB97M-V": 5.8, "PBE0-D3(BJ)": 6.2, "r²SCAN-D4": 8.4, "LC-ωPBE-D3(BJ)": 5.1, "ωB97M-V in C-PCM": 5.6}, "log10_of_the_dilute_rate_constant_from_the_separate_reactants_by_ωB97M-V_L_per_mol_s": 7.3}, {"celsius": 80, "barrier_by_ωB97M-V_kJ_per_mol": 44.9, "log10_of_the_rate_per_second_with_1_mol_per_L_of_etchant": {"ωB97M-V": 6.2, "PBE0-D3(BJ)": 5.5, "r²SCAN-D4": 7.7, "LC-ωPBE-D3(BJ)": 4.4, "ωB97M-V in C-PCM": 6.8}}], "other_minima": [{"point": "intermediate 4", "what": "an adduct", "molecules": "Ge₂H₅O₃Cl₂⁻ + HF + 2 H₂O", "free_energy_at_25_C_kJ_per_mol": {"ωB97M-V": 3.2, "PBE0-D3(BJ)": 4.9, "r²SCAN-D4": -1.8, "LC-ωPBE-D3(BJ)": 11.4, "ωB97M-V in C-PCM": -19.2}, "energy_without_thermal_terms_by_ωB97M-V_kJ_per_mol": -70.5, "centre": "Ge2", "centre's_charge": 1.5, "centre's_neighbours": [{"atoms": "Ge2–O5", "group": "O(Ge), which leaves", "length_ang": 1.783, "bond_order": 0.73, "charge": -0.91, "hydrogen_bonds_accepted": 1}, {"atoms": "Ge2–O1", "group": "OH", "length_ang": 1.81, "bond_order": 0.71, "charge": -0.83, "hydrogen_bonds_accepted": 1, "angle_from_the_leaving_atom": 117}, {"atoms": "Ge2–Cl3", "group": "Cl", "length_ang": 2.503, "bond_order": 0.45, "charge": -0.6, "hydrogen_bonds_accepted": 0, "angle_from_the_leaving_atom": 91}, {"atoms": "Ge2–Cl4", "group": "Cl", "length_ang": 2.273, "bond_order": 0.68, "charge": -0.47, "hydrogen_bonds_accepted": 0, "angle_from_the_leaving_atom": 94}, {"atoms": "Ge2–O10", "group": "OH", "length_ang": 1.798, "bond_order": 0.75, "charge": -0.86, "hydrogen_bonds_accepted": 0, "angle_from_the_leaving_atom": 120}]}], "net_reaction": {"about": "That bond's reaction with the neutral reagent, between separate molecules in the continuum with no explicit water, each at 1 mol/L but for water, which is pure. Against eight measured equilibria, ωB97M-V's net reactions are 28 kJ/mol (109%) too favourable for the four in which HF replaces a borate's OH, and 6 (47%) off on average for the rest. Against the NBS tables (Wagman et al., J. Phys. Chem. Ref. Data 11, Suppl. 2, 1982), ωB97M-V in SMD hydrates a lone HF 14 kJ/mol (43%) too weakly, and a water 4 kJ/mol (16%) too strongly, which by itself makes the side with HF too high.", "smiles": "F + [OH][Ge]([Cl])([Cl])[O][GeH3] >> [OH][GeH3] + [OH][Ge]([F])([Cl])[Cl]", "free_energy_at_25_C_kJ_per_mol": {"ωB97M-V": -10.1, "PBE0-D3(BJ)": -8.7, "r²SCAN-D4": -13.7, "LC-ωPBE-D3(BJ)": -8.3, "CCSD(T)": -4.8, "ωB97M-V in C-PCM": -7.1}, "energy_without_thermal_terms_by_ωB97M-V_kJ_per_mol": -1.4}, "other_saddles_or_held_points": {"about": "These are the structures' own B3LYP-D4 energies, with no thermal terms, above the reactants' complex. None is on the paths above.", "list": [{"between": ["intermediate 4", "an adduct"], "is_a_saddle": true, "energy_kJ_per_mol": 19.9, "changing_bonds_ang": ["F–H 1.17", "O–H 1.17"]}, {"between": ["the reactants' complex", "an adduct"], "is_a_saddle": true, "energy_kJ_per_mol": 20.1, "changing_bonds_ang": ["Ge–O 2.48"]}, {"between": ["intermediate 4", "an adduct"], "is_a_saddle": true, "energy_kJ_per_mol": 30.0, "changing_bonds_ang": ["Ge–O 2.71", "O–H 1.32", "F–H 1.06"]}, {"between": ["an adduct", "an adduct"], "is_a_saddle": true, "energy_kJ_per_mol": 42.7, "changing_bonds_ang": ["Ge–O 2.84"]}, {"between": ["intermediate 3", "an adduct"], "is_a_saddle": true, "energy_kJ_per_mol": 45.6, "changing_bonds_ang": ["Ge–F 2.67"]}]}, "starts_in_the_search": 10123, "series": ["Ge–OGeH₃, with OH or Cl on the centre, in which what changes is the number of Cl groups on the centre", "GeCl₂(OH)–OGeH₃ with each etchant"], "structures_ang": {"the separate cluster": ["O 2.680 0.138 0.016", "Ge 1.029 0.119 -0.609", "Cl 0.608 1.936 -1.713", "Cl 0.748 -1.526 -1.992", "O 0.010 -0.037 0.787", "Ge -1.814 -0.193 1.002", "H 3.353 0.245 -0.679", "H -2.238 -1.447 0.227", "H -1.949 -0.330 2.520", "H -2.428 1.096 0.440"], "the reactants' complex": ["O 1.709 1.473 -0.014", "Ge 0.432 1.515 1.168", "Cl -0.767 3.320 0.997", "Cl 1.374 1.569 3.116", "O -0.640 0.125 1.051", "Ge -2.010 -0.434 2.165", "F 1.025 0.989 -2.342", "O 1.709 -1.516 -2.444", "O -1.487 0.331 -1.755", "O 0.664 -2.232 0.049", "H 1.399 1.287 -0.984", "H -1.415 -1.592 2.973", "H -3.104 -0.864 1.185", "H -2.389 0.778 3.025", "H 1.494 -0.542 -2.450", "H 2.676 -1.562 -2.448", "H -1.380 0.163 -0.801", "H -0.576 0.594 -2.035", "H 0.243 -1.412 0.371", "H 1.044 -1.990 -0.826"], "saddle 1": ["O 0.432 1.167 2.336", "Ge -0.815 1.544 1.138", "Cl -1.078 3.687 1.478", "Cl -2.753 0.686 1.600", "O -0.423 1.457 -0.568", "Ge -0.869 0.181 -1.822", "F -0.025 -0.960 0.995", "O 2.467 1.531 -0.761", "O -1.694 -2.890 0.514", "O 2.425 -1.116 0.154", "H 0.592 0.207 2.182", "H 0.335 -0.751 -1.967", "H -2.142 -0.522 -1.341", "H -1.104 1.036 -3.075", "H 2.542 0.596 -0.461", "H 1.503 1.683 -0.750", "H -2.252 -2.559 -0.205", "H -1.065 -2.139 0.699", "H 1.471 -1.107 0.447", "H 2.453 -1.730 -0.595"], "intermediate 1": ["O 1.273 0.589 1.773", "Ge 1.000 1.346 0.155", "Cl -0.225 3.073 1.176", "Cl 2.507 2.745 -0.643", "O -0.395 0.949 -0.884", "Ge -0.308 0.137 -2.529", "F 1.973 -0.081 -0.561", "O -2.475 -0.174 0.523", "O -0.567 -1.570 2.016", "O 1.152 -2.675 0.071", "H 0.960 1.191 2.469", "H -0.189 -1.376 -2.315", "H 0.888 0.734 -3.282", "H -1.653 0.532 -3.158", "H -2.927 0.502 1.049", "H -1.317 -1.153 1.534", "H -1.778 0.314 0.023", "H 0.097 -0.850 2.055", "H 1.500 -1.809 -0.219", "H 0.483 -2.425 0.746"], "saddle 2": ["O -0.397 -3.034 0.763", "Ge 0.550 -1.498 0.962", "Cl -1.181 -0.653 2.323", "Cl 1.968 -1.912 2.640", "O 0.945 0.195 0.479", "Ge 2.159 0.652 -0.809", "F 1.688 -2.149 -0.333", "O -0.602 2.372 0.888", "O -1.671 1.647 -1.535", "O -1.083 -1.046 -1.232", "H -1.192 -2.988 1.317", "H 2.112 2.189 -0.755", "H 1.687 0.121 -2.169", "H 3.540 0.115 -0.405", "H -1.240 2.202 1.597", "H -0.046 1.549 0.854", "H -1.372 2.001 -0.660", "H -2.620 1.838 -1.575", "H -1.907 -1.503 -1.009", "H -1.338 -0.098 -1.339"], "intermediate 2": ["O 0.394 -1.464 -0.847", "Ge 1.127 -0.645 0.951", "Cl 2.005 0.299 2.875", "Cl -0.824 -1.423 2.044", "O 0.230 0.873 0.439", "Ge 0.959 2.164 -0.610", "F 2.598 -0.153 -0.047", "O -2.429 1.069 0.332", "O -2.022 -0.764 -1.644", "O 1.919 -2.295 1.184", "H -0.530 -1.190 -1.145", "H -0.171 3.206 -0.695", "H 1.280 1.585 -1.997", "H 2.202 2.750 0.079", "H -1.445 1.001 0.478", "H -1.988 -0.302 -2.495", "H -2.819 0.601 1.085", "H 0.411 -2.434 -0.825", "H 1.393 -2.804 1.820", "H -2.291 -0.075 -0.983"], "saddle 3": ["O 0.295 -1.525 -0.842", "Ge 1.027 -0.726 0.713", "Cl 2.159 -2.867 1.094", "Cl -0.873 -1.501 1.956", "O 0.170 0.891 0.362", "Ge 0.973 2.285 -0.484", "F 2.495 -0.184 -0.298", "O -2.324 0.855 0.012", "O -2.131 -1.084 -1.409", "O 1.813 -0.081 2.262", "H -1.133 -1.313 -1.212", "H -0.096 3.393 -0.418", "H 1.274 1.902 -1.943", "H 2.239 2.686 0.287", "H -1.308 0.916 0.234", "H -2.187 -0.833 -2.345", "H -2.770 0.601 0.837", "H 0.500 -2.473 -0.820", "H 2.196 -0.829 2.743", "H -2.316 -0.113 -0.729"], "intermediate 3": ["O 0.659 1.524 2.097", "Ge -0.157 -0.024 1.508", "Cl -0.192 -0.972 3.653", "Cl -2.318 0.966 1.808", "O -0.095 0.810 -0.327", "Ge 0.397 2.562 -0.681", "F 1.474 -0.770 1.140", "O 0.031 -3.099 -1.164", "O 0.576 -0.728 -2.362", "O -0.963 -1.506 0.739", "H -0.028 -0.613 -3.111", "H -0.544 3.433 0.148", "H 0.132 2.669 -2.191", "H 1.881 2.723 -0.341", "H 0.124 0.188 -1.090", "H 0.422 -1.654 -2.040", "H -0.331 -2.570 -0.403", "H 0.046 2.017 2.661", "H -1.927 -1.406 0.768", "H 0.814 -3.551 -0.814"], "saddle 4": ["O 1.304 0.958 2.427", "Ge -0.064 -0.118 1.930", "Cl -0.644 -1.158 3.811", "Cl -1.580 1.681 2.125", "O 0.678 1.203 -0.408", "Ge -0.556 1.898 -1.549", "F 1.205 -1.364 1.451", "O -0.542 -1.974 -1.760", "O 2.031 -1.124 -1.194", "O -1.150 -0.878 0.682", "H 1.961 -1.312 -0.238", "H 0.027 1.820 -2.972", "H -0.743 3.346 -1.077", "H -1.861 1.092 -1.435", "H 1.185 0.466 -0.817", "H 1.199 -1.516 -1.549", "H -0.787 -1.623 -0.869", "H 0.968 1.853 2.594", "H -1.936 -0.323 0.553", "H -0.696 -2.928 -1.707"], "the products' complex": ["O 0.827 -0.096 -2.069", "Ge -0.539 -1.219 -1.675", "Cl 0.899 -3.063 -1.887", "Cl -1.824 -1.943 -3.324", "O 1.531 1.385 0.185", "Ge 2.006 0.231 1.518", "F -1.617 0.301 -1.560", "O -1.090 2.231 0.304", "O -2.178 0.100 1.669", "O -0.921 -1.707 -0.005", "H 1.622 -0.612 -2.282", "H 2.535 -1.052 0.859", "H 3.090 0.978 2.309", "H 0.760 -0.033 2.379", "H -1.726 -0.053 2.513", "H -0.121 2.046 0.367", "H -1.351 1.698 -0.475", "H -1.788 0.940 1.321", "H 1.317 0.889 -0.640", "H -1.433 -1.021 0.494"], "intermediate 4": ["O 0.270 -2.249 -0.090", "Ge -0.784 -1.069 -0.968", "Cl -2.426 -1.445 0.883", "Cl 0.716 -0.938 -2.671", "O -0.626 0.647 -0.511", "Ge -1.911 1.835 0.029", "F 1.638 2.411 2.493", "O 1.864 1.293 0.357", "O 2.753 -1.268 0.621", "O -2.098 -1.573 -2.087", "H -0.187 -2.523 0.725", "H -3.233 1.447 -0.644", "H -1.977 1.796 1.561", "H -1.356 3.171 -0.490", "H 0.957 1.102 0.004", "H 1.905 -1.689 0.344", "H 2.272 0.395 0.467", "H 1.730 1.929 1.602", "H -2.898 -1.751 -1.564", "H 3.393 -1.520 -0.062"]}, "run_times": ["search by a learned potential (OrbMol-v2) plus a model of solvation, 2 runs (10 to 20 atoms): 170 to 1,231 s each on 16 vCPUs (AMD EPYC, Intel Xeon).", "convergence of saddles, with the descents to their ends, by B3LYP-D4 in C-PCM water, in PySCF, 9 runs (20 atoms): 301 to 637 s each on 8 vCPUs (AMD EPYC, Intel Xeon).", "relaxation of the lowest candidates by B3LYP-D4 in C-PCM water, in PySCF, 6 runs (20 atoms): 336 to 415 s each on 8 vCPUs (AMD EPYC, Intel Xeon).", "vibrations by B3LYP-D4 in C-PCM water, in PySCF, 11 runs (10 to 20 atoms): 121 to 856 s each on 16 vCPUs (AMD EPYC, Intel Xeon).", "def2-TZVPD single points in PySCF, in four functionals in SMD water, and in ωB97M-V also in C-PCM and a vacuum, 17 runs (2 to 20 atoms): 11 to 868 s each on 4 vCPUs (AMD EPYC, Intel Xeon).", "search by a learned potential (OrbMol-v2) plus a model of solvation, 4 runs (2 to 10 atoms): 11 to 208 s each on 4 vCPUs (AMD EPYC, Intel Xeon).", "relaxation of the lowest candidates by B3LYP-D4 in C-PCM water, in PySCF, 5 runs (2 to 10 atoms): 12 to 227 s each on 4 vCPUs (AMD EPYC, Intel Xeon).", "vibrations by B3LYP-D4 in C-PCM water, in PySCF, 4 runs (2 to 10 atoms): 7 to 75 s each on 4 vCPUs (AMD EPYC, Intel Xeon)."]}